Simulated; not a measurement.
{"formula": "ScGa3N4", "space_group": "Cm", "property": "barrier to an ion's migration", "of": {"ion": "Sc", "charge": 3, "mechanism": "vacancy", "path": "the easiest"}, "method": {"name": "HSE06 in a supercell, on paths from nudged elastic bands in the learned potential PET-MAD", "program": "The DFT code, with UPET 0.3.1 and ASE 3.30 for the paths", "known_error": "In our tests on 21 barriers of charged defects in insulators, nearly all of them vacancies, HSE06 missed the measured one by 0.16 eV on average and was too low in 17, where r²SCAN missed by 0.13 eV; none of those had a charge of over 2, for which supercells err more."}, "notes": ["The barrier is the least energy, above the lowest form of one isolated vacancy, at which the hops that were found join into an endless path. The energy to make the vacancy, its binding to other defects, and zero-point motion are left out.", "The potential's own values come from structures that the learned potential PET-MAD relaxed and DFT didn't. The potential was trained on r²SCAN, and has no notion of charge.", "HSE06 samples the supercell's whole zone with one special k-point.", "Within one search, any second potential only recalculates the energies, with no atom moved, and its figures aren't given here.", "Fixed settings of the search for hops, unless a run says otherwise: BFGS relaxes the defect's forms to 0.015 eV/Å or for 150 steps, whichever comes first. A band starts with 5 to 9 images between its ends, and has springs of 1 eV/Å² and the improved tangent. FIRE moves it to 0.3 eV/Å or for 25 steps, and then, with its top image climbing and looser limits for the others, to 0.04 eV/Å or for 80 steps. A band that passes a resting place is split there. A top image that hasn't settled is then moved on its own, by BFGS. A hop is given up if its ends relax to other places, if over 0.12 eV/Å is left on its top image, or if an atom jumps over 2.2 Å between images. In a larger cell BFGS relaxes each form and saddle to 0.01 eV/Å or for 110 steps, with a saddle kept from moving along its band. Any band still running 120 minutes into the search is stopped, and so is any relaxation at 180 minutes.", "Fixed settings of DFT's correction of a hop: it takes up to 10 quasi-Newton steps, which start from the potential's force constants and move no atom over 0.2 Å. They end once the next is predicted to change the energy by under 0.02 eV, or 0.06 after the last that is allowed, and that change is added. A saddle whose first forces reach 0.15 eV/Å (rms) is also tested by a step off it, if any step is left. HSE06 takes its own such steps after the semilocal functional's, from that one's geometry and force constants wherever it has settled the cell.", "The remaining notes are on the crystal's structure and ground state.", "The gap in r²SCAN is typically 20 to 30% too narrow, by our tests."], "caution": "Some of these results are doubtful; see the notes after them.", "values": {"barrier_eV": 1.04, "path_crosses_the_crystal": "along b", "hops_calculated_in_DFT": [{"between": "two Sc sites", "length_Å": 3.26, "direction": "along b", "saddle_above_the_lowest_form_eV": 1.04}], "neighbours_of_the_moving_ion": {"at_the_limiting_saddle": "3 N at 1.88 to 2.13 Å and 5 Ga at 2.81 to 3.21 Å", "nearest_other_atom_there": "N at 2.89 Å", "nearest_N_there_had_they_not_moved": "1.73 to 2.13 Å", "nearest_N_when_it_is_on_its_lattice_site": "4 at 2.03 to 2.08 Å"}, "by_the_learned_potential_alone": {"barrier_without_size_correction_eV": null, "energies_along_the_limiting_hop_without_size_correction_eV": [0.0, 0.14, 0.76, 1.03, 0.81, 1.02, 0.75, 0.13, 0.0], "limiting_hop_bows_by_Å": 0.6}}, "structure": {"cell": {"a": 11.922, "b": 3.263, "c": 5.664, "beta": 118.33}, "sites": [["Sc", "2a", 0, 0, 0], ["Ga", "2a", 0.2433, 0, 0.9038], ["Ga", "2a", 0.4974, 0, 0.4916], ["Ga", "2a", 0.7493, 0, 0.4161], ["N", "2a", 0.057, 0, 0.7067], ["N", "2a", 0.3067, 0, 0.3015], ["N", "2a", 0.5645, 0, 0.242], ["N", "2a", 0.8014, 0, 0.8011]], "relaxed_in": "r²SCAN", "starting_structure": "an ordered model of a disordered alloy, made by putting other elements into a structure from the Materials Project or the Crystallography Open Database and relaxing it with the learned potential PET-OMat"}, "ground_state": {"method": "r²SCAN", "program": "dft", "energy_above_hull_meV_per_atom": 135, "magnetic_order": "none"}, "notes_on_the_results": {"notes": ["The supercell has 64 atoms and repeats every 8.6 Å, with the crystal's lattice held. The vacancy is made by removing Sc³⁺, against a uniform background charge, so no polaron goes with it. A real vacancy may take a lower charge than that. The lattice is r²SCAN's, and HSE06's own could give another barrier. The potential has no notion of charge, so its own energies may be those of another charge.", "The barrier isn't corrected for the strain between the defect and its periodic copies, which is often worth 0.1 eV. The potential's correction, from a cell of 320 atoms (16.8 Å), wasn't applied, since its energies, on structures that it relaxed and DFT didn't, shift there against each other by up to 0.19 eV, which is more than strain would explain, so the cell's size may matter more than usual. By a sum over point charges, the charge's interaction with its copies makes the barrier too high by about 1.8 eV divided by the static permittivity, which wasn't calculated.", "In the potential, and before any correction for the cell's size, the limiting hop has a resting place on the way, 0.23 eV below the saddle.", "For comparison, r²SCAN by the DFT code puts the limiting saddle 0.96 eV above the same form of the vacancy, in the same supercell, where HSE06 has 1.04.", "On the vacancy as r²SCAN had relaxed it, HSE06 found forces of 0.09 eV/Å (rms), so small that the gain from relaxing was only estimated. On the saddle as r²SCAN had relaxed it, HSE06 found forces of 0.13 eV/Å (rms), and took 1 step, which moved atoms by up to 0.07 Å.", "The potential's own barrier has no value, since the top of a hop that may decide the barrier changes from 1.03 to 0.84 eV between supercells of 64 and 320 atoms. Taken as they stand, its energies give 1.03 eV in this supercell.", "The search follows a limited number of forms and hops, and can miss a lower path. Of 2 candidate hops, 1 was followed to a saddle."]}, "run_times": {"this_property": ["HSE06 single point, 4 runs: from 8 s (8 atoms, 48 k-points) to 36 s (63 atoms, 1 k-point, charged cell) on 16 vCPUs (AMD EPYC), summing to 1.8 min.", "r²SCAN single point, 10 runs: from 5 s (8 atoms, 48 k-points) to 19 s (63 atoms, 1 k-point, charged cell) on 4 vCPUs (AMD EPYC), summing to 2.4 min.", "The learned potential PET-MAD, relaxations and nudged elastic bands for a vacancy's hops (63 atoms, at least 1 path, minima and saddles relaxed again with 319 atoms): 2.9 min on 16 vCPUs (AMD EPYC).", "The learned potential PET-MAD, finite-difference Hessian to precondition DFT's steps, 2 runs (63 atoms): 33 to 36 s each on 4 vCPUs (Intel Xeon).", "Together these used 89 vCPU-minutes."]}}